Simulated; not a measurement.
{"material": "amorphous In₁₇Te₇₅Se₈", "nominal_atomic_percent": {"In": 17.0, "Se": 8.0, "Te": 75.0}, "how_its_cells_were_made": "A learned potential (a NEP) cooled 6 melts of about 100 atoms (starting temperature 1200 K) at 0.7 K/ps, under 0.3 GPa, and another, PET-MAD, annealed them. VASP, in r²SCAN+rVV10 without spin, then relaxed each glass's atoms and volume at 0 K. The melts were cooled under a load, which was chosen to bring six trial glasses near their measured densities. So fast a quench leaves more disorder than a real glass has, and the composition may really crystallise or unmix.", "cell": "Number 6 of 6. One cell's values scatter about the glass's.", "atoms_in_the_cell": {"In": 18, "Se": 8, "Te": 77}, "structure": {"method": "A learned potential's quench, last relaxed in r²SCAN+rVV10 by our DFT code.", "cubic_cell_side_angstrom": 15.458, "positions_angstrom": {"In": [[11.27, 14.27, 2.86], [8.96, 5.88, 12.73], [12.83, 4.49, 8.7], [8.07, 6.42, 6.64], [2.28, 8.72, 2.91], [3.84, 2.68, 5.56], [7.16, 0.91, 6.58], [10.29, 2.82, 4.41], [10.75, 1.68, 0.35], [4.06, 11.55, 10.68], [1.31, 14.24, 11.59], [1.56, 12.04, 8.06], [6.13, 9.01, 2.56], [4.11, 8.93, 14.58], [10.64, 7.8, 10.03], [3.58, 14.91, 8.48], [7.06, 2.49, 13.86], [3.62, 7.95, 8.9]], "Se": [[4.66, 9.02, 11.04], [9.77, 8.27, 12.43], [4.84, 1.68, 7.8], [4.34, 12.4, 8.19], [8.77, 2.96, 6.49], [4.17, 7.62, 1.41], [1.2, 14.56, 7.5], [8.95, 5.93, 9.16]], "Te": [[1.36, 6.26, 9.62], [8.0, 12.37, 3.32], [11.65, 9.96, 2.45], [7.64, 12.29, 9.46], [14.34, 9.32, 4.08], [13.35, 14.75, 6.52], [5.55, 0.55, 15.18], [5.38, 9.25, 5.21], [15.05, 2.72, 8.61], [10.54, 12.23, 4.61], [2.24, 0.39, 2.48], [11.03, 9.23, 7.58], [11.05, 4.43, 15.37], [2.55, 13.15, 15.44], [9.06, 12.19, 11.78], [10.63, 0.34, 9.49], [13.55, 0.19, 3.84], [5.23, 11.52, 1.44], [3.48, 11.08, 4.15], [8.38, 9.45, 6.59], [6.33, 5.91, 11.56], [14.22, 3.83, 0.18], [13.3, 12.48, 12.44], [14.16, 11.23, 7.83], [9.28, 0.86, 2.64], [14.4, 6.08, 2.32], [9.31, 0.72, 13.53], [15.14, 8.49, 8.52], [5.38, 5.88, 7.97], [9.27, 10.82, 0.96], [1.69, 10.36, 14.19], [6.25, 10.72, 14.26], [5.0, 13.04, 12.81], [10.15, 3.38, 9.24], [1.36, 2.88, 11.92], [12.8, 11.21, 14.87], [1.33, 1.96, 4.62], [13.06, 3.0, 4.78], [6.85, 13.68, 5.73], [4.65, 14.76, 3.99], [10.76, 6.97, 5.36], [14.11, 3.23, 12.44], [7.04, 9.46, 9.06], [8.23, 8.25, 0.99], [0.4, 14.57, 14.21], [2.34, 2.34, 14.42], [1.15, 12.99, 2.44], [10.65, 3.67, 12.07], [10.64, 14.36, 6.94], [5.99, 3.22, 11.38], [11.49, 11.41, 10.65], [4.17, 5.53, 5.51], [1.37, 6.12, 3.73], [3.81, 15.44, 11.25], [3.67, 6.41, 13.02], [0.95, 8.01, 12.52], [14.57, 15.19, 10.11], [13.29, 8.14, 14.12], [1.24, 11.51, 10.83], [13.47, 1.13, 0.68], [7.9, 0.08, 9.45], [14.04, 11.95, 5.14], [11.35, 13.58, 0.16], [6.99, 5.55, 4.09], [8.12, 4.77, 15.25], [0.85, 4.78, 7.21], [11.72, 7.64, 0.89], [9.75, 5.36, 3.21], [13.22, 5.69, 6.08], [2.01, 9.33, 7.02], [5.84, 1.8, 3.82], [7.89, 14.43, 15.24], [0.2, 10.05, 1.58], [13.32, 0.52, 12.48], [13.17, 6.66, 10.45], [3.21, 4.87, 15.3], [0.1, 6.76, 15.07]]}}, "density": {"method": "The volume that VASP's r²SCAN+rVV10 gave after the learned potential's quench.", "known_error": "It was about 4% under the measured density in 32 chalcogenide glasses and films.", "g_per_cm3": 5.63}, "thermal_conductivity": {"method": "Calculated by the harmonic theory of Allen and Feldman, in r²SCAN+rVV10 without spin, by our plane-wave PAW DFT code. That relaxed the cell's atoms again at its volume, to 0.003 eV/Å, and found its force constants by perturbation theory, at 300 eV and Γ. They were interpolated to 4×4×4 wavevectors, with the long-ranged forces of the Born charges. A mode's diffusivity sums its couplings to the others by the heat flux, and we gave that sum's delta function a Gaussian's standard deviation of 0.26 meV, which is four spacings of the lower half of the modes. The modes have Bose–Einstein statistics, and the structure is frozen at every temperature. Anharmonicity, the long free paths of sound waves, any electrons' heat and a film's interfaces are left out.", "known_error": "It usually reads low, and it failed its check on changes. For about 35 chalcogenide glasses and films at room temperature, it gave a median of about 0.75 of the measured value, and 0.6 to 1.15 for eight in ten. Most bulk selenides read about 0.7, as did Ge₂Sb₂Te₅, the best-measured film, while one laboratory's films and two Te-rich glasses mostly read high. It followed the changes among bulk Ge–Ga–Se glasses, but among like tellurides it did worse than assuming none. Other temperatures are unchecked, and many such glasses soften or crystallise below 600 K.", "at_300_k_w_per_m_k": 0.132, "along_x_y_and_z_at_300_k_w_per_m_k": [0.134, 0.143, 0.12], "by_temperature_w_per_m_k": {"100 K": 0.124, "150 K": 0.129, "200 K": 0.131, "250 K": 0.132, "300 K": 0.132, "400 K": 0.133, "500 K": 0.133, "600 K": 0.133}}, "dielectric_response": {"method": "Perturbation theory in r²SCAN+rVV10 by our DFT code, on one shifted k-point, with the ions' part from the harmonic modes at Γ. One soft mode can dominate that part in a cell.", "known_error": "These weren't checked against measurements, and defect levels in a quenched cell's gap can inflate them. In 99 chalcogenide cells the electronic constant was a median 6% above that of a method in VASP, and the static one 9%. In this cell, the program warned that the k-points may be too few for this response.", "electronic_dielectric_constant": 16.1, "static_dielectric_constant": 38.1, "mean_born_charges_e": {"In": 2.92, "Se": -2.79, "Te": -0.39}}, "run_times": ["r²SCAN+rVV10 relaxation, perturbation theory with a field and Allen–Feldman sums in our DFT code (103 atoms): 3,759 s on 16 vCPUs (AMD EPYC)."]}